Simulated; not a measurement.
{"title": "Selective deposition: binding and first reactions of SiMe₃(OMe) [methoxytrimethylsilane] on bare W(110)", "notation": "A star marks what is bound to the surface. Me is methyl and OMe is methoxo.", "series": [{"series": "Selective deposition: SiMe₃(OMe) [methoxytrimethylsilane] on each surface", "what_changes": "the surface"}, {"series": "Selective deposition: each inhibitor on bare W(110)", "what_changes": "the inhibitor"}], "method": {"slab": "The slab was cut from the bulk crystal, with 4 atomic layers. The lowest 2 are held at the bulk's places. For this record DFT relaxed all but the 32 held atoms of the slab's 64 (W₆₄), in a periodic cell of 10.95 by 10.95 Å at 109° (1.13 nm²) that is 27.5 Å high.", "dft": "Plane-wave PAW DFT, with a cutoff of 540 eV (around which the plane waves fade out), a 3×3 mesh of k-points centred on Γ, Gaussian smearing of 0.2 eV and a dipole correction. Each gas is one molecule in a box, at the same cutoff. Structures were converged on r²SCAN+rVV10's own forces, to 0.03 eV/Å unless a doubt says otherwise, by our optimiser, in which a learned potential only chooses the next point. Each energy is then a single point with a search for lower electronic states, magnetic ones included. The values in optB88-vdW, rev-vdW-DF2 and RPBE are such single points on r²SCAN+rVV10's structures, and not those methods' own minima or saddles. RPBE has no dispersion term, so can put a state that dispersion binds, as it does a large adsorbed molecule, far too high.", "search_for_poses": "Poses of the whole molecule were proposed by the learned potential PET-MAD-S 1.6.0 and another learned potential, from 240 starts and by brief heating. DFT relaxed 6 of the lowest. The bound state is the lowest that stayed whole, of those and of the reactions' own starts, and a lower one may exist.", "search_for_reactions": "The sorts of reaction were chosen by rule, from the molecule's groups and the face's sites. Each was searched with the potential PET-MAD (PET-MAD-S 1.6, learned from r²SCAN without spin), with D3(BJ) added, from many docked starts at a few sites of each kind and from the lowest poses, by climbing from half-made bonds and by driving them. DFT followed the likeliest paths of the likeliest sorts, going by their tops and by how firmly their products are held. A product is its own path's, and a lower one may lie at another site. A saddle has a negative curvature in DFT, and was followed down on both sides. No barrier was searched for between the gas, the bound state and a path's own start. A lower path, or another reaction altogether, may exist.", "warnings": "The optimiser's points go through the program's interface for dynamics, which can warn of a trajectory's energy whenever the search jumps to an unrelated structure. A real change of electronic state at a given structure shows against its single point, and is then listed as a doubt.", "states": "All of these are r²SCAN+rVV10's, unless a key names another method. An atom's number is its place in the cell, and a bonded neighbour is any atom within about 1.3 times the sum of the covalent radii, which at a saddle can be a mere contact. Energies count from the surface before the step, with any arriving gas far away. An imaginary wavenumber is from DFT's curvature along a direction that the optimiser's model gave, so its size is a lower limit. Where a molecule has no bound empty level, its LUMO is a state of its box. A d band's centre is taken from 10 eV below the Fermi level to 5 eV above. The dipole is the whole cell's, and is positive where its positive end is on top. Lists of vibrations hold the other atoms still, and so can give a smaller imaginary one. Positions are those of the molecule and the atoms that hold it, with the vacuum along +z."}, "known_errors": ["This method's transition states missed our check against measurements: r²SCAN+rVV10 put 18 of 19, mostly of small molecules on silicon and metals, lower against the gas than experiments do, and was off by 0.38 eV on average (76% of their mean size, or 3.7 decades in a rate at 250 °C), and rev-vdW-DF2 by 0.30 eV (59%). A second check judged r²SCAN+rVV10's mean errors by pass marks that we fixed beforehand. Its measurements are mostly of small molecules, and its desorptions mostly of weakly bound ones, near 200 K. The 55 free-energy barriers to desorption from metals were 22% off, mostly too high, which passes, but is no better than guessing one value for all (rev-vdW-DF2 was 30% off, mostly too low, and misses). Without Au and Ag r²SCAN+rVV10's error is 32%, which would miss. The 31 on bare oxides and graphite were 18% off, which passes (rev-vdW-DF2 was 29% off, and misses). The 20 prefactors of desorption were 1.5 decades off, mostly too high, which only just passes, but is no better than guessing one value for all. The 16 free-energy barriers to a first reaction on metals were 26% off, mostly too low, which misses (rev-vdW-DF2 was 26% off, mostly too low, and misses). The 14 free-energy barriers to a layer's decomposition on metals were 51% off, mostly too high, which misses, and is no better than guessing one value for all (rev-vdW-DF2 was 50% off, and misses). The worst was four times too high, in a perfect layer that left its fragments no free site, and 3 more layers gave no value. The 10 chances that a precursor reacts at a collision were 4.2 decades off, too high in 8, which misses, and is no better than guessing one value for all (rev-vdW-DF2 was 4.0 decades off, too high in 8, and misses). About half of those references are our estimates from the dose that saturates a face, whereas the calculation is for its best site. The 12 chances that H₂ or CH₄ reacts at a collision with a metal were 1.6 decades off, too high in 12, which passes (rev-vdW-DF2 was 1.0 decades off, too high in 10, and passes). The 43 full layers' densities were 27% off, which misses. On metals the outcome was right for 42 of 43 molecules that react on heating, and 18 of 27 that leave whole, which misses. Another 5 of its slowest cases hadn't ended. No rate was checked for a precursor of Mo, Ru or Hf, on a native oxide, or for any precursor on a layer.", "In r²SCAN+rVV10, 39 bound states moved by 0.02 eV on average (1% of the binding), and by 0.2 eV at most. The tops of 34 fastest reactions moved by 0.11 eV (11% of the barrier): four were lower by 0.1 to 0.5 eV, and three were higher, the worst by 0.8 and 1.2 eV. Once a slower reaction's top fell by 0.5 eV, which made it the fastest. Both searches share their potentials and their rules for sites, so they can miss the same path.", "Outside the rates, energies are electronic ones, extrapolated to no smearing, with no zero-point, thermal or entropy terms and no spin–orbit coupling. They hold for this slab and coverage, and the slab's size wasn't varied for this case.", "The face is one ideal slab, without steps, defects or impurities other than any that its description names, and it carries one such molecule in each cell.", "These are calculated steps on ideal slabs, and no forecast of whether or where a film grows, even where the methods agree. A rule that we built on such steps called 22 of 50 published cases of selective deposition rightly (44%), where always saying “no selectivity” gets 25."], "binding": {"value": {"quantity": "adsorption energy, which is negative where it binds. With its sign turned it's the barrier to desorption, if none lies in the way of adsorption", "eV": {"r²SCAN+rVV10": -1.06, "optB88-vdW": -0.88, "rev-vdW-DF2": -0.83, "RPBE": 0.43}, "agreement": "The slab's 3 methods with dispersion agree on the sign, and span 0.23 eV, or 22% of r²SCAN+rVV10's value. RPBE, without dispersion, has the opposite sign to r²SCAN+rVV10."}, "relaxed_poses_above_the_lowest_in_r²SCAN+rVV10_eV": "0.00, 0.00, 0.00, 0.01, 0.01, 0.02. These are the relaxations' own energies, before any search for a lower magnetic state.", "held_by": "1 bond between its O and the face's W", "shortest_distances_Å": {"its O to the face's W": 2.3}, "its_most_stretched_bond": "Si–O, by 4%", "states": {"the surface alone": {"bonded_neighbours_Å": {"W49": "10 W at 2.68 to 3.16", "W52": "10 W at 2.68 to 3.16"}, "bader_charges_e": {"W49": -0.06, "W52": -0.06}, "work_function_eV": 4.99, "d_band_centres_from_the_fermi_level_eV": {"W49": -0.2, "W52": -0.2}, "dipole_e_Å": 0.06}, "the free molecule": {"bonded_neighbours_Å": {"Si65": "O79 1.65, C66 1.86, C70 1.87, C74 1.87", "H69": "C66 1.09", "O79": "C78 1.41, Si65 1.65"}, "bader_charges_e": {"Si65": 3.05, "H69": 0.01, "O79": -1.42}, "homo_lumo_gap_eV": {"r²SCAN+rVV10": 6.26}}, "the bound molecule": {"bonded_neighbours_Å": {"W49": "O79 2.30, 10 W at 2.75 to 3.20", "W52": "10 W at 2.68 to 3.20", "Si65": "O79 1.72, C66 1.85, C74 1.85, C70 1.87", "H69": "C66 1.11", "O79": "C78 1.44, Si65 1.72, W49 2.30"}, "bader_charges_e": {"W49": 0.21, "W52": 0.0, "Si65": 3.03, "H69": -0.02, "O79": -1.4, "sum over the atoms from the gas": -0.08}, "work_function_eV": 3.63, "dipole_e_Å": 0.91}}, "vibrations": {"method": "r²SCAN+rVV10, harmonic, with imaginary wavenumbers written as negative", "moving_atoms": "C4H12OSi", "zero_point_energy_less_the_reactants_eV": -0.0, "wavenumbers_per_cm": [3111, 3096, 3094, 3091, 3081, 3072, 3036, 3024, 3018, 2995, 2837, 2811, 1492, 1468, 1461, 1450, 1445, 1434, 1429, 1412, 1397, 1282, 1276, 1233, 1180, 1127, 993, 862, 850, 832, 764, 749, 700, 692, 677, 647, 607, 369, 310, 291, 276, 226, 215, 198, 195, 161, 141, 136, 119, 100, 70, 52, 36, 23]}, "positions_Å": "W49 3.66 5.17 12.76; W52 4.55 2.57 12.65; Si65 3.54 4.17 16.26; C66 4.57 2.74 15.71; H67 4.68 2.02 16.53; H68 5.58 3.05 15.41; H69 4.10 2.14 14.90; C70 4.36 4.89 17.77; H71 5.29 5.39 17.51; H72 3.74 5.59 18.33; H73 4.61 4.07 18.45; C74 1.77 3.71 16.57; H75 1.32 3.23 15.69; H76 1.16 4.58 16.81; H77 1.70 3.01 17.41; C78 3.32 6.72 15.52; O79 3.55 5.39 15.04; H80 2.98 6.71 16.56; H81 2.50 7.18 14.94; H82 4.23 7.31 15.44"}, "reactions": [{"sort": "scission of one of its C–H bonds", "equation": "SiMe₃(OMe) → C₄H₁₁OSi* + H*, by C–H scission", "reacting_bonds": {"where_the_path's_search_began": "at a C bonded to three H and one Si, over one W atom", "bonds_to_break": ["C66–H68"], "pairs_that_the_search_drew_together": ["H68–W61", "C66–W61"]}, "outcome": "One saddle was found on the path. The product has a lower form, which a learned potential found and DFT relaxed, and the way to it wasn't calculated. The reaction energy is that form's.", "values": [{"quantity": "barrier, from the bound molecule to the highest saddle", "eV": {"r²SCAN+rVV10": 0.33, "optB88-vdW": 0.43, "rev-vdW-DF2": 0.35, "RPBE": 0.54}, "agreement": "The slab's 3 methods with dispersion span 0.10 eV, or 30% of r²SCAN+rVV10's value."}, {"quantity": "energy of the highest saddle, from the reactants apart", "eV": {"r²SCAN+rVV10": -0.73, "optB88-vdW": -0.45, "rev-vdW-DF2": -0.48, "RPBE": 0.98}, "agreement": "The slab's 3 methods with dispersion agree on the sign, and span 0.28 eV, or 38% of r²SCAN+rVV10's value. RPBE, without dispersion, has the opposite sign to r²SCAN+rVV10."}, {"quantity": "reaction energy with all the products on the surface, from the reactants apart", "eV": {"r²SCAN+rVV10": -2.31, "optB88-vdW": -1.78, "rev-vdW-DF2": -1.88, "RPBE": -0.3}, "agreement": "The slab's 3 methods with dispersion agree on the sign, and span 0.53 eV, or 23% of r²SCAN+rVV10's value. RPBE, without dispersion, has the same sign as r²SCAN+rVV10."}], "states": [{"state": "the path's start", "is": "a minimum", "energy_eV": -1.06, "lengths_Å": {"C66–H68": 1.11, "H68–W61": 2.33, "C66–W61": 3.13}, "bonded_neighbours_Å": {"W61": "10 W at 2.68 to 3.19", "C66": "H69 1.09, H67 1.10, H68 1.11, Si65 1.85", "H68": "C66 1.11"}, "bader_charges_e": {"W61": -0.01, "C66": -0.8, "H68": -0.03, "sum over the atoms from the gas": -0.09}, "work_function_eV": 3.63, "dipole_e_Å": 0.91, "other_bonds_since_the_reactants": "W49–O79 formed"}, {"state": "the saddle", "is": "a saddle", "energy_eV": -0.73, "lengths_Å": {"C66–H68": 1.42, "H68–W61": 1.83, "C66–W61": 2.42}, "imaginary_wavenumber_per_cm": 982, "bonded_neighbours_Å": {"W61": "H68 1.83, C66 2.42, 10 W at 2.73 to 3.22", "C66": "H69 1.09, H67 1.10, Si65 1.85, W61 2.42", "H68": "W61 1.83"}, "bader_charges_e": {"W61": 0.24, "C66": -1.02, "H68": -0.12, "sum over the atoms from the gas": -0.4}, "work_function_eV": 3.69, "dipole_e_Å": 0.87, "other_bonds_since_the_reactants": "W49–O79 formed"}, {"state": "the path's end", "is": "a minimum", "energy_eV": -2.08, "lengths_Å": {"C66–H68": 2.68, "H68–W61": 2.04, "C66–W61": 2.27}, "bonded_neighbours_Å": {"W61": "H68 2.04, C66 2.27, 10 W at 2.70 to 3.21", "C66": "H67 1.10, H69 1.13, Si65 1.87, W61 2.27, W62 2.44", "H68": "W57 1.93, W60 1.97, W61 2.04"}, "bader_charges_e": {"W61": 0.35, "C66": -1.25, "H68": -0.5, "sum over the atoms from the gas": -1.03}, "work_function_eV": 3.76, "dipole_e_Å": 0.82, "other_bonds_since_the_reactants": "W49–O79, W57–H68, W60–H68 and W62–C66 formed"}, {"state": "the settled product", "bonded_neighbours_Å": {"W61": "H68 2.02, C66 2.34, 10 W at 2.69 to 3.17", "C66": "H67 1.13, H69 1.17, Si65 1.89, W61 2.34, W62 2.35, W50 2.43", "H68": "W57 1.91, W61 2.02, W60 2.05"}, "bader_charges_e": {"W61": 0.3, "C66": -1.29, "H68": -0.5}, "work_function_eV": 3.66, "dipole_e_Å": 0.89}], "vibrations_at_its_top": {"method": "r²SCAN+rVV10, harmonic, with imaginary wavenumbers written as negative", "moving_atoms": "C4H12OSiW", "zero_point_energy_less_the_reactants_eV": -0.13, "wavenumbers_per_cm": [3121, 3102, 3091, 3087, 3063, 3050, 3033, 3014, 2960, 2957, 2934, 1751, 1479, 1466, 1456, 1445, 1442, 1432, 1400, 1360, 1282, 1273, 1186, 1151, 1080, 1033, 991, 832, 817, 778, 742, 719, 695, 675, 627, 612, 485, 389, 301, 288, 269, 249, 220, 210, 184, 163, 157, 139, 130, 127, 121, 108, 88, 70, 62, 35, -988]}, "positions_Å": {"the saddle": "W49 3.66 5.17 12.76; W61 0.90 5.13 12.75; Si65 2.26 4.62 15.85; C66 0.71 5.34 15.15; H67 -0.06 4.88 15.79; H68 -0.27 5.10 14.15; H69 0.67 6.41 15.36; C70 2.23 2.76 16.02; H71 3.23 2.35 16.13; H72 1.66 2.50 16.91; H73 1.75 2.23 15.19; C74 2.44 5.35 17.57; H75 1.48 5.28 18.07; H76 2.70 6.41 17.53; H77 3.17 4.84 18.20; C78 4.88 5.41 15.69; O79 3.65 5.12 14.98; H80 5.09 6.47 15.60; H81 5.68 4.83 15.23; H82 4.79 5.12 16.73", "the settled product": "W49 3.70 5.10 12.78; W50 2.75 7.73 12.63; W57 -1.85 5.17 12.65; W60 -0.89 2.58 12.65; W61 0.94 5.17 12.69; W62 -0.05 7.75 12.67; Si65 1.98 5.67 15.69; C66 1.30 6.79 14.34; H67 0.44 7.34 14.81; H68 -0.55 4.29 13.73; H69 2.16 7.56 14.54; C70 1.00 4.20 16.28; H71 1.37 3.88 17.25; H72 -0.05 4.48 16.40; H73 1.04 3.36 15.59; C74 2.36 6.77 17.15; H75 1.43 7.25 17.48; H76 3.06 7.56 16.87; H77 2.77 6.23 18.00; C78 4.46 4.58 15.87; O79 3.47 5.20 15.02; H80 5.44 5.00 15.62; H81 4.46 3.50 15.68; H82 4.23 4.79 16.92"}}, {"sort": "scission of its Si–OMe bond", "equation": "SiMe₃(OMe) → SiMe₃* + OMe*", "reacting_bonds": {"where_the_path's_search_began": "with the molecule's Si brought to a W atom bonded to ten W, and its O to a W atom bonded to ten W", "bonds_to_break": ["Si65–O79"], "pairs_that_the_search_drew_together": ["Si65–W52", "O79–W49"]}, "outcome": "One saddle was found on the path. The product has a lower form, which a learned potential found and DFT relaxed, and the way to it wasn't calculated. The reaction energy is that form's.", "values": [{"quantity": "barrier, from the bound molecule to the highest saddle", "eV": {"r²SCAN+rVV10": 0.37, "optB88-vdW": 0.62, "rev-vdW-DF2": 0.46, "RPBE": 0.82}, "agreement": "The slab's 3 methods with dispersion span 0.25 eV, or 68% of r²SCAN+rVV10's value."}, {"quantity": "energy of the highest saddle, from the reactants apart", "eV": {"r²SCAN+rVV10": -0.7, "optB88-vdW": -0.26, "rev-vdW-DF2": -0.37, "RPBE": 1.25}, "agreement": "The slab's 3 methods with dispersion agree on the sign, and span 0.44 eV, or 63% of r²SCAN+rVV10's value. RPBE, without dispersion, has the opposite sign to r²SCAN+rVV10."}, {"quantity": "reaction energy with all the products on the surface, from the reactants apart", "eV": {"r²SCAN+rVV10": -2.23, "optB88-vdW": -1.7, "rev-vdW-DF2": -1.83, "RPBE": -0.18}, "agreement": "The slab's 3 methods with dispersion agree on the sign, and span 0.53 eV, or 24% of r²SCAN+rVV10's value. RPBE, without dispersion, has the same sign as r²SCAN+rVV10."}], "states": [{"state": "the saddle", "is": "a saddle", "energy_eV": -0.7, "lengths_Å": {"Si65–O79": 1.79, "Si65–W52": 2.88, "O79–W49": 2.14}, "imaginary_wavenumber_per_cm": 97, "bonded_neighbours_Å": {"W49": "O79 2.14, 10 W at 2.70 to 3.21", "W52": "H69 2.03, C66 2.50, 10 W at 2.70 to 3.20, Si65 2.88", "Si65": "O79 1.79, C74 1.88, C70 1.91, C66 1.95, W52 2.88, W64 3.15", "O79": "C78 1.44, Si65 1.79, W49 2.14"}, "bader_charges_e": {"W49": 0.25, "W52": 0.09, "Si65": 2.66, "O79": -1.39, "sum over the atoms from the gas": -0.42}, "work_function_eV": 3.86, "dipole_e_Å": 0.77, "other_bonds_since_the_reactants": "W52–C66, W52–H69, W64–Si65 and W64–H75 formed"}, {"state": "the settled product", "bonded_neighbours_Å": {"W49": "O79 2.13, 10 W at 2.66 to 3.19", "W52": "H77 2.15, C74 2.66, 10 W at 2.70 to 3.20, Si65 2.78", "Si65": "C66 1.90, C70 1.91, C74 1.91, W56 2.60, W52 2.78, W53 2.78", "O79": "C78 1.44, W49 2.13, W61 2.21, W50 2.21"}, "bader_charges_e": {"W49": 0.25, "W52": 0.13, "Si65": 1.85, "O79": -1.25}, "work_function_eV": 3.79, "dipole_e_Å": 0.81}]}], "rates": {"about": "Rates are by transition-state theory, from each named method's energies on r²SCAN+rVV10's structures, with a value for each temperature. The spread is the range of the methods' logarithms. rev-vdW-DF2 and optB88-vdW are close kin, so their agreement shows little. Gases are ideal, with their translation, rigid rotation, symmetry number and spin. Calculated vibrations are r²SCAN+rVV10's harmonic ones, of the whole molecule and of the surface's light atoms that it engages. A small imaginary one counts as real, and any under 50 cm⁻¹ is raised to that. Estimated vibrations come from a rule of ours, which turns a gas's rigid motions into soft vibrations and is fitted to calculated ones, so their prefactors are only typical ones. On 919 calculated states, most of them outside that fit, it misses the free energy's thermal part by 12% on average (about 13-fold in a rate at 280 °C), and by far more with bulky ligands, so it's shifted to match a like calculated state where there is one. Every site is taken to cover 0.2 nm², to match the calculated one, to ignore its neighbours and to trap each molecule that strikes it while it's empty. Desorption follows from that by detailed balance. “At once” marks a constant over kT/h, about 10¹³ s⁻¹, where this theory fails and no spread is given. A reaction's rate is how fast an unreacted site is converted for good, if that were its only reaction. A product can fall back until its by-product leaves, or until a further step uses it up, which is assumed to take a second. Only the time that a site spends unreacted is counted, so a rate can exceed that step's. An H atom that splits off an arriving molecule on a metal is assumed not to return. The rate includes the wait for a molecule, so it can't exceed the collisions, and methods that all reach that limit may still differ on the barrier. Tunnelling, other conformers and a weakly bound molecule's free gliding are left out, so the spread isn't the whole error. These are single steps on an ideal face, and not rates of growth.", "celsius": [150, 250, 350, 450], "gas_pressure_Pa": 10, "log10_collisions_with_a_site_per_second": [4.4, 4.4, 4.3, 4.3], "the_whole_molecule": {"vibrations": "calculated", "entropy_of_adsorption_J_per_mol_K_at_250_C_and_1_bar": -193, "desorption": {"log10_prefactor_per_second_at_250_C": 18.2, "arrhenius_activation_energy_eV_at_250_C": {"r²SCAN+rVV10": 1.0, "rev-vdW-DF2": 0.76, "optB88-vdW": 0.82}, "log10_rate_constant_per_second": {"r²SCAN+rVV10": [6.3, 8.6, 10.1, 11.2], "rev-vdW-DF2": [9.1, 10.9, 12.0, 12.8], "optB88-vdW": [8.4, 10.3, 11.6, 12.5], "spread": [2.8, 2.3, 1.9, 1.6]}}, "log10_share_of_sites_taken_if_it_did_not_react": {"r²SCAN+rVV10": [-1.9, -4.3, -5.8, -6.9], "rev-vdW-DF2": [-4.7, -6.5, -7.7, -8.6], "optB88-vdW": [-4.0, -6.0, -7.3, -8.2], "spread": [2.8, 2.2, 1.9, 1.7]}}, "reactions": [{"equation": "SiMe₃(OMe) → C₄H₁₁OSi* + H*, by C–H scission", "note": "By r²SCAN+rVV10 at 450 °C its H could return within a second, so its rate holds only if that H is carried off.", "vibrations": "calculated", "over_its_transition_state_from_the_bound_molecule": {"log10_prefactor_per_second_at_250_C": 12.4, "arrhenius_activation_energy_eV_at_250_C": {"r²SCAN+rVV10": 0.22, "rev-vdW-DF2": 0.24, "optB88-vdW": 0.32}, "log10_rate_constant_per_second": {"r²SCAN+rVV10": [9.9, 10.4, 10.7, 11.0], "rev-vdW-DF2": [9.6, 10.2, 10.5, 10.8], "optB88-vdW": [8.7, 9.4, 9.9, 10.2], "spread": [1.2, 1.0, 0.8, 0.8]}}, "log10_reverse_rate_constant_per_second": {"r²SCAN+rVV10": [-5.6, -1.9, 0.6, 2.5], "rev-vdW-DF2": [-3.5, -0.2, 2.1, 3.7], "optB88-vdW": [-2.6, 0.6, 2.7, 4.2], "spread": [3.0, 2.5, 2.1, 1.7]}, "log10_chance_that_a_colliding_molecule_reacts_before_it_leaves": {"r²SCAN+rVV10": [0.0, 0.0, -0.1, -0.4], "rev-vdW-DF2": [-0.1, -0.8, -1.5, -2.0], "optB88-vdW": [-0.2, -1.0, -1.7, -2.2], "spread": [0.2, 1.0, 1.6, 1.8]}, "log10_rate_per_site_per_second_if_it_were_the_only_reaction": {"r²SCAN+rVV10": [4.4, 4.3, 4.2, 3.8], "rev-vdW-DF2": [4.3, 3.6, 2.8, 2.2], "optB88-vdW": [4.2, 3.3, 2.6, 2.1], "spread": [0.2, 1.0, 1.6, 1.7]}}, {"equation": "SiMe₃(OMe) → SiMe₃* + OMe*", "note": "By r²SCAN+rVV10 at 450 °C its product mostly falls back, so its rate rests on the assumed further step, and would be higher if that is quicker, as when its parts move apart on the metal or one of them desorbs.", "vibrations": "calculated and estimated", "over_its_transition_state_from_the_bound_molecule": {"log10_prefactor_per_second_at_250_C": 10.9, "log10_rate_constant_per_second": {"r²SCAN+rVV10": [7.2, 7.9, 8.3, 8.7], "rev-vdW-DF2": [6.1, 7.0, 7.6, 8.1], "optB88-vdW": [4.1, 5.4, 6.3, 6.9], "spread": [3.1, 2.5, 2.0, 1.8]}}, "log10_rate_per_site_per_second_if_it_were_the_only_reaction": {"r²SCAN+rVV10": [4.3, 3.5, 2.4, 0.6], "rev-vdW-DF2": [1.3, 0.5, -0.4, -2.1], "optB88-vdW": [0.1, -0.6, -1.3, -3.0], "spread": [4.2, 4.1, 3.7, 3.6]}}]}, "run_times": ["placing of the adsorbate's starts, by geometry alone: 4 s on 4 vCPUs (Intel Xeon).", "relaxations with a learned potential, and not DFT, 2 runs (82 atoms): 1 to 25 s each on one shared H100.", "anneals by molecular dynamics, and relaxations with a learned potential, and not DFT, 3 runs (82 atoms): 13 to 47 s each on one shared H100.", "search for poses with the learned potential PET-MAD-S 1.6.0 and D3 (82 atoms): 721 s on 16 vCPUs (AMD EPYC).", "r²SCAN+rVV10 relaxation, with the learned potential PET-MAD choosing the steps, 9 runs (64 to 82 atoms): 108 to 478 s each on 16 vCPUs (AMD EPYC).", "r²SCAN+rVV10 single point, with a search for lower electronic states, 10 runs (64 to 82 atoms): 536 to 1,624 s each on 16 vCPUs (AMD EPYC, Intel Xeon).", "r²SCAN+rVV10 relaxation of a molecule in the DFT code, with the learned potential PET-MAD choosing the steps (18 atoms): 22 s on 8 vCPUs (AMD EPYC).", "r²SCAN+rVV10 single point of a molecule in the DFT code, with a search for lower electronic states (18 atoms): 29 s on 8 vCPUs (AMD EPYC).", "search for the step's paths with the learned potential PET-MAD and D3(BJ), 2 runs (82 atoms): 1,930 to 2,262 s each on 16 vCPUs (AMD EPYC, Intel Xeon).", "r²SCAN+rVV10 search for saddles and their ends in the DFT code, with the learned potential PET-MAD choosing the steps, 2 runs (82 atoms): 4,367 to 4,893 s each on 16 vCPUs (AMD EPYC).", "rev-vdW-DF2 single point, with a search for lower electronic states, 4 runs (64 to 82 atoms): 257 to 572 s each on 16 vCPUs (AMD EPYC).", "optB88-vdW single point, with a search for lower electronic states, 4 runs (64 to 82 atoms): 453 to 913 s each on 16 vCPUs (AMD EPYC, Intel Xeon).", "RPBE single point, with a search for lower electronic states, 4 runs (64 to 82 atoms): 257 to 521 s each on 16 vCPUs (AMD EPYC).", "rev-vdW-DF2 single point of a molecule in the DFT code, with a search for lower electronic states (18 atoms): 45 s on 8 vCPUs (AMD EPYC).", "optB88-vdW single point of a molecule in the DFT code, with a search for lower electronic states (18 atoms): 34 s on 8 vCPUs (AMD EPYC).", "RPBE single point of a molecule in the DFT code, with a search for lower electronic states (18 atoms): 24 s on 8 vCPUs (AMD EPYC).", "rev-vdW-DF2 single points on 3 structures in the DFT code, with a search for lower electronic states, 2 runs (82 atoms): 1,463 to 1,544 s each on 16 vCPUs (Intel Xeon).", "optB88-vdW single points on 3 structures in the DFT code, with a search for lower electronic states, 2 runs (82 atoms): 1,442 to 1,625 s each on 16 vCPUs (AMD EPYC).", "RPBE single points on 3 structures in the DFT code, with a search for lower electronic states, 2 runs (82 atoms): 1,408 to 1,428 s each on 16 vCPUs (AMD EPYC).", "r²SCAN+rVV10 force constants by finite differences in the DFT code, 9 runs (64 to 82 atoms): 509 to 5,906 s each on 16 vCPUs (AMD EPYC, Intel Xeon).", "r²SCAN+rVV10 force constants by finite differences in the DFT code (18 atoms): 855 s on 8 vCPUs (AMD EPYC)."]}